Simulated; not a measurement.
{"formula": "La6CoIr2Pt", "space_group": "R3", "property": "optical response and colour of a metal", "method": {"name": "r²SCAN", "program": "dft", "known_error": "In our tests on 21 metals, its reflectance near 633 nm missed the measured one by 4 percentage points in the median, but by 19 to 28 in copper, TiN and AuAl₂, and in an earlier test by 38 in VN."}, "notes": ["The spectrum is that of independent particles, without local fields or spin–orbit coupling. The free electrons' damping isn't calculated, but taken as 0.1 eV. The transitions between bands are smeared by 0.1 eV, and their lifetimes, which would smooth peaks and dips, are left out.", "A reflectance is a flat surface's at normal incidence, and the colour is that of its mirror reflection in daylight. They and ε are means over polarisations. The film is free-standing and has that mean ε, and the sunlight is AM1.5G. The sphere is far smaller than the wavelength, and a value for a range is a mean over photon energy. The dip is the lowest clear local minimum from 390 to 750 nm, and its place is only rough.", "r²SCAN misplaces the f levels of La, so the transitions from or to them are unreliable.", "The lowest plasmon is taken as the first energy at which ε₁ rises through zero with an ε₂ under 2, or under 5 if that zero is sharp. The strongest peak of energy loss can lie far higher. Over 8 eV ε₁ often grazes zero, so the plasmon can be many eV wide, and another zero could have counted. Its energy hasn't been tested against measurement.", "The remaining notes are on the crystal's structure and ground state.", "r²SCAN puts the magnetic metals Cr, Fe and Co too low in energy beside many of their compounds, so one that has been made can seem unstable, most of all where that element is among its competing phases."], "structure": {"cell": {"a": 7.2, "c": 19.799}, "sites": [["La", "9b", 0.0054, 0.66, 0], ["La", "9b", 0.0109, 0.3395, 0.1628], ["Co", "3a", 0, 0, 0.4095], ["Ir", "3a", 0, 0, 0.2474], ["Ir", "3a", 0, 0, 0.7516], ["Pt", "3a", 0, 0, 0.9139]], "relaxed_in": "r²SCAN", "starting_structure": "a calculated one from the Alexandria database"}, "values": {"unscreened_plasma_energy_of_free_electrons_eV": 2.38, "least_unscreened_plasma_energy_over_polarisations_eV": 2.32, "polarisation_of_plasmon_and_onset": "none, as they are those of the mean ε", "lowest_plasmon_eV": 10.74, "interband_onset_eV": null, "reflectance_percent": {"450 nm": 46, "550 nm": 48, "633 nm": 49, "650 nm": 51}, "permittivity_at_633_nm": {"ε1": 0.38, "ε2": 16}, "dip_in_reflectance": {"wavelength_nm": 420, "reflectance_percent": 45}, "interband_ε2": {"0.5 eV": 48, "0.75 eV": 38, "1 eV": 35, "1.25 eV": 26, "1.5 eV": 24, "2 eV": 15, "3 eV": 13, "5 eV": 7.4}, "colour_CIELAB": {"L*": 75, "a*": -1, "b*": 1, "C*": 2}, "sunlight_absorbed_by_an_opaque_piece_percent": 46, "daylight_through_a_10_nm_film_percent": 28, "width_of_hyperbolic_range_eV": 0.0, "absorption_of_a_small_sphere_in_water_um2_per_um3": {"400 to 700 nm": 16, "700 to 1350 nm": 5.7}, "mean_interband_ε2_from_800_to_2500_nm": 33}, "ground_state": {"method": "r²SCAN", "program": "dft", "energy_above_hull_meV_per_atom": 93, "magnetic_order": "none"}, "notes_on_the_results": {"notes": ["The free electrons' plasma energy is 2.38 eV (2.3 across c and 2.5 along c). The mean ε₁ first rises through zero at 0.59 eV, but with an ε₂ of 44 that is too damped to count as a plasmon. The lowest zero that is sharp, or has little loss, is the plasmon at 10.74 eV.", "The mean ε₂ of the transitions between bands is already over 1 at 0.3 eV, the lowest energy that is looked at, so no onset is given. A clear window, in which it stays under 1 just above the plasmon, is looked for only where the plasmon lies under 5 eV.", "At 633 nm, by axis, ε is 1.6 + 14i across c and −2.1 + 19i along c. Depending on the polarisation, it reflects 46% across c and 55% along c, a contrast of 9 points.", "The absorption of a small sphere of it in water has no strong, clear peak between 0.5 and 5 eV, but rises to 74 μm² per μm³ by 5 eV. The sphere's plasmon needs ε₁ near −3.5 and a small ε₂.", "From 2.21 eV to 3.35 eV, ε₁ is negative for one polarisation and positive for another, and that is the widest of several such stretches. But to count as hyperbolic it has to be larger in size than ε₂ in both, and no such range is 0.05 eV wide. Within that stretch it comes nearest at 2.80 eV, where ε is 2.3 + 12i across c and −2.7 + 15i along c."]}, "run_times": {"this_property": ["r²SCAN single point with independent-particle optics (10 atoms, 6×6×6 k-mesh, 242 bands, k·p interpolation between the k-points): 5.5 min on 4 vCPUs (AMD EPYC)."]}}